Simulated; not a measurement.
{"formula": "AgCuSnF6", "space_group": "P-31c", "property": "dielectric response", "method": {"name": "PBEsol perturbation theory, at 0 K", "program": "dft", "known_error": "In our tests of PBEsol on magnetic insulators, nearly all with a U, the electronic permittivity was typically 17% above the measured one (17 crystals, whose mean errors ran from 5 to 40%), and the static one typically 15% off, mostly too high, and at worst by about 43% (19, many measured at room temperature)."}, "notes": ["HSE06, or a U, can also open a gap in a crystal that is really a metal, and an insulator's response then doesn't apply to it.", "The remaining notes are on the crystal's structure and ground state.", "Without a U, r²SCAN can turn an insulating oxide or halide with moments into a metal.", "r²SCAN can give a metal moments that are too large, or that the real one lacks, and can choose the wrong order."], "caution": "Some of these results are doubtful; see the notes after them.", "values": {"static_permittivity": null, "electronic_permittivity": null, "ionic_permittivity": null, "refractive_index": null, "principal_refractive_indices": null, "birefringence": null, "reflectance_below_the_gap": null, "electronic_polarisability_Å3_per_formula_unit": null, "static_permittivity_tensor": null, "electronic_permittivity_tensor": null, "born_charges_e": null, "infrared_active_frequencies_cm-1": null, "permittivity_that_each_adds": null, "other_optical_frequencies_cm-1": null, "highest_polar_longitudinal_frequency_cm-1": null}, "structure": {"cell": {"a": 5.628, "c": 9.811}, "sites": [["Ag", "2b", 0, 0, 0], ["Cu", "2c", "1/3", "2/3", 0.25], ["Sn", "2d", "2/3", "1/3", 0.25], ["F", "12i", 0.0307, 0.3803, 0.6384]], "relaxed_in": "r²SCAN", "starting_structure": "a calculated one from the Alexandria database"}, "ground_state": {"method": "r²SCAN", "program": "dft", "energy_above_hull_meV_per_atom": 120, "magnetic_order": "ferromagnetic", "kind_of_order_is_decided_in_this_method": false}, "notes_on_the_results": {"notes": ["No permittivity is given. In r²SCAN the gap is under 0.3 eV, so the crystal was relaxed again in PBEsol. These results are for that crystal, and the structure that is given is the one from which it began. The new cell is 0.1% larger. In PBEsol the crystal has no gap, so it screens a steady field completely.", "The crystal has no gap in r²SCAN, and a separate run found one of 1.25 eV in HSE06. That gap is without spin–orbit coupling, which could narrow or close it.", "The remaining notes are on the crystal's structure and ground state.", "The magnetic order is undecided, since the lowest states are too close to rank with confidence."]}, "run_times": {"this_property": ["PBEsol single point (18 atoms, 48 k-points, spin-polarised): 17 s on 4 vCPUs (Intel Xeon).", "PBEsol single point (18 atoms, 405 k-points, spin-polarised): 19 s on 16 vCPUs (Intel Xeon).", "PBEsol relaxation (18 atoms, 196 k-points, spin-polarised, 6 steps): 14 s on 16 vCPUs (AMD EPYC).", "PBEsol single point with band energies (18 atoms, 405 k-points, bands at 123 k-points, spin-polarised): 75 s on 16 vCPUs (Intel Xeon).", "Together these used 30 vCPU-minutes."]}}